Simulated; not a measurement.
{"formula": "GeTe", "space_group": "R3m", "property": "a dopant's or impurity's charge states, levels and formation energy", "of": {"defect": "interstitial Mn"}, "series": ["Guests between the atoms in GeTe (R3m)", "Mn between the atoms in different crystals"], "results": {"r²SCAN+rVV10": {"method": {"name": "r²SCAN+rVV10 supercell at one k-point, searched from several starting structures in PBEsol, corrected for its size, and set against HSE06's band edges, with the energies of the states that are stable or nearly so from a larger supercell of 100 atoms at four k-points", "program": "VASP 6.6.1 for the supercells and the alignment of the band edges, and our DFT code for the host's permittivities, gap in HSE06 and competing phases, with our own scripts for the search, the relaxations and the size correction", "known_error": "As it's run here, against 10 measured levels of interstitials (all in Si or Ge), this method was 0.08 eV off on average, or 7% of the gap (18% at worst), where guessing mid-gap is 27% off. Any that it didn't find in the gap (2) count as at its edge. That passed our mark. For impurities of all sorts it missed our pass mark in Ge, since it lacked over a fifth of the levels and it often mistook the change from one guest to another: 29 levels were 24% of the gap off on average, and mostly too high. The tests of the method as it's run here weren't blind: the calculation, and our rules for which values count, were refined after results on those cases had been seen, though nothing was fitted to them. Formation energies were checked only for 8 interstitial 3d metals in Si, and were 0.43 eV (16%) from measured ones on average, and mostly too low.", "formation_energies": "They are VASP's, all lowered by 0.02 eV, which is our DFT code's difference from it on single points at a charge of +2, each with its own elements. That is because VASP's PAW files here are lighter."}, "values": {"host_band_gap_in_HSE06_eV": 0.72, "stable_charges": [2, 1, 0], "further_charges_may_be_stable": true, "transition_levels": [{"charges": "+2/+1", "above_valence_band_eV": 0.36, "below_conduction_band_eV": 0.36}, {"charges": "+1/0", "above_valence_band_eV": null, "below_conduction_band_eV": null}], "formation_energy_with_fermi_level_at_valence_band_top_eV": {"+2": 1.35, "+1": 1.72, "0": null}, "formation_energy_with_fermi_level_in_mid_gap_eV": 2.08, "growth_for_these_energies": {"favours_the_defect": "most", "chemical_potentials_from_elements_at_0_K_eV": {"Mn": -1.23}, "in_equilibrium_with": ["elemental Ge", "solid MnGe₂Te₄ from Alexandria"]}, "unpaired_electrons": {"+2": 5, "+1": 4}, "capture_of_a_carrier": {"check_of_the_relaxation_energy": {"method": "r²SCAN+rVV10 in VASP, on its own structures, corrected for each cell's size", "in_the_first_supercell_at_one_k_point_eV": 0.15, "in_100_atoms_with_four_k_points_eV": 0.13}, "charge_before": 1, "captures": "hole", "zero_phonon_line_eV": 0.36, "relaxation_energy_eV": 0.15, "mean_phonon_energy_meV": 14, "huang_rhys_factor": 10.8, "classical_barrier_to_nonradiative_capture_eV": 0.07, "emission_peak_if_radiative_eV": 0.21, "emission_width_at_300_K_eV": 0.21}}, "bader_charges": {"method": "Bader's partition of r²SCAN+rVV10's density in our DFT code, on VASP's structures and spins, in units of e. They are usually much smaller than formal charges.", "by_the_cell's_charge": {"+2": {"guest": 0.87, "nearest_neighbours": [{"element": "Ge", "count": 4, "mean_charge": 0.33, "in_the_perfect_crystal": 0.39}, {"element": "Te", "count": 4, "mean_charge": -0.44, "in_the_perfect_crystal": -0.39}]}, "+1": {"guest": 0.77, "nearest_neighbours": [{"element": "Ge", "count": 4, "mean_charge": 0.29, "in_the_perfect_crystal": 0.39}, {"element": "Te", "count": 4, "mean_charge": -0.44, "in_the_perfect_crystal": -0.39}]}}}, "second_code": {"method": "Our DFT code repeated the stable states in r²SCAN+rVV10 as single points on VASP's structures and spins, with its own PAW files and its own energies of the elements. It then searched each for a lower electronic state, with the spin free and the atoms held. The structures, the band edges, any change in a larger supercell and any hydrogen-like estimate are taken from the first calculation, so those aren't checked.", "levels_above_valence_band": {"(+2/+1)": {"VASP_eV": 0.36, "dft_eV": 0.38, "difference_as_percent_of_the_gap": 2.2}}, "formation_energy_from_the_elements_in_mid_gap": {"VASP_eV": 0.86, "dft_eV": 0.85, "difference_as_percent": -2.2}, "search_by_charge": {"+2": "It found no state more than 0.05 eV lower.", "+1": "It found no state more than 0.05 eV lower."}}}, "HSE06": {"method": {"name": "HSE06 supercell at one k-point, with the atoms relaxed from where r²SCAN+rVV10 left them after a search in PBEsol, and corrected for its size, with r²SCAN+rVV10's changes of energy in a larger supercell of 100 atoms at four k-points", "program": "Our DFT code, after the semilocal runs in VASP 6.6.1, with our own scripts for the search, the relaxations and the size correction", "known_error": "As it's run here, against 9 measured levels of interstitials (all in Si or Ge), this method was 0.13 eV off on average, or 12% of the gap (28% at worst), where guessing mid-gap is 26% off. Any that it didn't find in the gap (2) count as at its edge. That missed our pass mark, since it lacked over a fifth of the levels. It gave no value for 1 more. For impurities of all sorts it missed our pass mark in Ge, since it lacked over a fifth of the levels and it often mistook the change from one guest to another: 30 levels were 24% of the gap off on average, and mostly too high. The tests of the method as it's run here weren't blind: the calculation, and our rules for which values count, were refined after results on those cases had been seen, though nothing was fitted to them."}, "values": {"host_band_gap_eV": 0.72, "stable_charges": [2, 1, 0], "further_charges_may_be_stable": true, "transition_levels": [{"charges": "+2/+1", "above_valence_band_eV": 0.5, "below_conduction_band_eV": 0.22}, {"charges": "+1/0", "above_valence_band_eV": null, "below_conduction_band_eV": null}]}}, "DD-RSH-CAM": {"method": {"name": "DD-RSH-CAM supercell at one k-point, with the atoms relaxed from where r²SCAN+rVV10 left them after a search in PBEsol, and corrected for its size, with r²SCAN+rVV10's changes of energy in a larger supercell of 100 atoms at four k-points", "program": "Our DFT code, after the semilocal runs in VASP 6.6.1, with our own scripts for the search, the relaxations and the size correction", "known_error": "As it's run here, against 9 measured levels of interstitials (all in Si or Ge), this method was 0.23 eV off on average, or 20% of the gap (54% at worst), and mostly too high, where guessing mid-gap is 26% off. Any that it didn't find in the gap (2) count as at its edge. That missed our pass mark, since it lacked over a fifth of the levels. It gave no value for 1 more. For impurities of all sorts it missed our pass mark in Ge, since it lacked over a fifth of the levels and it often mistook the change from one guest to another: 30 levels were 23% of the gap off on average, and mostly too high. The tests of the method as it's run here weren't blind: the calculation, and our rules for which values count, were refined after results on those cases had been seen, though nothing was fitted to them."}, "values": {"host_band_gap_eV": 0.54, "stable_charges": [2, 1, 0], "further_charges_may_be_stable": true, "transition_levels": [{"charges": "+2/+1", "above_valence_band_eV": 0.4, "below_conduction_band_eV": 0.14, "doubt": "One of its states may have a widely spread carrier, so it is less sure"}, {"charges": "+1/0", "above_valence_band_eV": null, "below_conduction_band_eV": null}]}}}, "formation_energy_from_the_elements_in_mid_gap": {"about": "The guest comes from its element at 0 K, and any atom that it replaces returns to its own, so no compound limits their chemical potentials. The Fermi level is in the middle of HSE06's gap, and each method has its own lowest charge there. The elements have r²SCAN's structures and magnetic orders in each method, but for weak moments and moves worth under 0.05 eV, and any change that r²SCAN found in a larger supercell is added in each. Unless it's noted otherwise, the r²SCAN and rev-vdW-DF2 values are VASP's, shifted by our DFT code's difference from it on single points in r²SCAN. The HSE06 value comes from the same code and supercells as its levels, with no dispersion forces. The rev-vdW-DF2 value comes from single points in VASP on r²SCAN's structures and spins, at each charge within 0.5 eV of the lowest in r²SCAN. HSE06's and rev-vdW-DF2's formation energies haven't been checked against measurements. The charge in mid-gap is +2 in r²SCAN+rVV10, +2 in HSE06, +1 in rev-vdW-DF2. HSE06's value rests on elemental Mn, and a hybrid is poorly suited to a magnetic metal.", "r²SCAN+rVV10": {"program": "VASP, shifted towards our DFT code", "charge": 2, "energy_eV": 0.85}, "HSE06": {"program": "our DFT code", "charge": 2, "energy_eV": 0.38, "by_charge_with_fermi_level_at_valence_band_top_eV": {"+2": -0.34, "+1": 0.16}}, "rev-vdW-DF2": {"program": "VASP, shifted towards our DFT code", "charge": 1, "energy_eV": 1.23}, "agreement": {"on_the_sign": "they agree", "spread_eV": 0.85, "spread_as_percent_of_the_mean_size": 104}}, "explaining_quantities": {"about": "These are for the first supercell, and the charges that came out stable, except those whose energy is only an estimate. Each functional relaxes from the last one's structure, and stops once it's predicted to gain under 8 meV more (16 in r²SCAN, after its first step), so distances may be a few hundredths of an Å off its own minimum, or still the last one's. One k-point can split bonds that should be equal, by as much as 6% for a soft centre in a narrow gap, and so a splitting of that size doesn't show a real distortion. A guest's move off its site may be false too. Orbitals are Kohn–Sham ones at the supercell's one k-point, which misses the band edges, and count from that functional's own valence-band top with no correction for the cell's charge, so they aren't transition levels. The nearest atoms needn't all be bonded.", "host_band_edges_on_r²SCAN+rVV10's_structure_with_the_mean_potentials_aligned": {"r²SCAN+rVV10": {"valence_band_top_eV": 0.0, "conduction_band_bottom_eV": 0.52}, "HSE06": {"valence_band_top_eV": -0.11, "conduction_band_bottom_eV": 0.61}}, "host_static_permittivity_in_r²SCAN_principal_values": [39.2, 105.8, 105.8], "r²SCAN+rVV10": {"moments_and_shares": "within VASP's atomic spheres", "by_charge": {"+2": {"nearest_atoms_Å": {"Te": [2.69, 2.76, 2.78, 2.79], "Ge": [2.77, 2.77, 2.78, 2.89]}, "largest_move_of_a_host_atom_Å": 0.27, "the_cell's_moment_μB": 5, "moment_on_the_guest_μB": 4.07, "highest_filled_orbital": {"eV": -0.4, "percent_on_the_guest": 4}, "lowest_empty_orbital": {"eV": 0.37, "percent_on_the_guest": 31}}, "+1": {"nearest_atoms_Å": {"Te": [2.7, 2.71, 2.8, 2.8], "Ge": [2.71, 2.74, 2.74, 2.81]}, "largest_move_of_a_host_atom_Å": 0.18, "the_cell's_moment_μB": 4, "moment_on_the_guest_μB": 3.82, "highest_filled_orbital": {"eV": 0.12, "percent_on_the_guest": 30}, "lowest_empty_orbital": {"eV": 0.65, "percent_on_the_guest": 16}}}}, "HSE06": {"moments_and_shares": "Hirshfeld's and Voronoi's, in our DFT code", "by_charge": {"+2": {"nearest_atoms_Å": {"Te": [2.7, 2.77, 2.78, 2.78], "Ge": [2.8, 2.81, 2.82, 2.91]}, "largest_move_of_a_host_atom_Å": 0.31, "the_cell's_moment_μB": 5, "moment_on_the_guest_μB": 4.28, "highest_filled_orbital": {"eV": -0.49, "percent_on_the_guest": 2}, "lowest_empty_orbital": {"eV": 0.76, "percent_on_the_guest": 13}}, "+1": {"nearest_atoms_Å": {"Te": [2.72, 2.74, 2.79, 2.79], "Ge": [2.74, 2.83, 2.83, 2.9]}, "largest_move_of_a_host_atom_Å": 0.27, "the_cell's_moment_μB": 4, "moment_on_the_guest_μB": 4.11, "highest_filled_orbital": {"eV": 0.26, "percent_on_the_guest": 15}, "lowest_empty_orbital": {"eV": 0.95, "percent_on_the_guest": 3}}}}, "DD-RSH-CAM": {"moments_and_shares": "Hirshfeld's and Voronoi's, in our DFT code", "by_charge": {"+2": {"nearest_atoms_Å": {"Te": [2.77, 2.79, 2.81, 2.81], "Ge": [2.85, 2.85, 2.85, 2.95]}, "largest_move_of_a_host_atom_Å": 0.36, "the_cell's_moment_μB": 5, "moment_on_the_guest_μB": 4.51, "highest_filled_orbital": {"eV": -0.47, "percent_on_the_guest": 1}, "lowest_empty_orbital": {"eV": 0.61, "percent_on_the_guest": 7}}, "+1": {"nearest_atoms_Å": {"Te": [2.78, 2.8, 2.81, 2.81], "Ge": [2.86, 2.86, 2.89, 2.92]}, "largest_move_of_a_host_atom_Å": 0.38, "the_cell's_moment_μB": 4, "moment_on_the_guest_μB": 4.45, "highest_filled_orbital": {"eV": 0.3, "percent_on_the_guest": 6}, "lowest_empty_orbital": {"eV": 0.68, "percent_on_the_guest": 3}}}}}, "structure": {"host": {"relaxed_in": "r²SCAN+rVV10", "relaxed_by": "our DFT code", "cell": {"a": 4.171, "c": 10.808}, "sites": [["Ge", "3a", 0, 0, 0], ["Te", "3a", 0, 0, 0.4678]], "starting_structure": "a calculated one from the Materials Project"}, "defect_in_r²SCAN+rVV10": {"supercell_vectors_Å": [[0.0, 0.0, -10.808], [10.428, 6.021, -3.603], [0.0, -12.042, -3.603]], "the_16_nearest_atoms_from_the_guest_by_charge_Å": {"+2": [["Te", 0.05, 0.03, 2.69], ["Ge", 0.0, -2.57, 1.01], ["Te", -2.14, -1.24, -1.23], ["Ge", -2.23, 1.29, 1.02], ["Te", 2.19, -1.24, -1.2], ["Ge", 2.23, 1.28, 1.07], ["Te", 0.02, 2.52, -1.2], ["Ge", -0.01, 0.0, -2.89], ["Te", -2.07, -3.6, 2.5], ["Te", -4.16, 0.01, 2.5], ["Te", 2.13, -3.59, 2.51], ["Te", -2.05, 3.64, 2.51], ["Ge", 4.14, -2.4, 0.96], ["Ge", -0.01, 4.79, 0.96], ["Ge", -4.17, -2.41, 0.96], ["Te", 0.02, -4.79, -1.1]], "+1": [["Te", 0.09, 0.05, 2.69], ["Te", -2.15, -1.24, -1.1], ["Ge", 0.13, 0.08, -2.71], ["Ge", -2.19, 1.28, 1.04], ["Ge", 0.02, -2.53, 1.05], ["Te", 2.27, -1.2, -1.11], ["Te", 0.09, 2.57, -1.11], ["Ge", 2.27, 1.31, 0.99], ["Ge", -4.1, -2.36, 0.98], ["Te", -2.03, -3.57, 2.56], ["Te", -4.11, 0.03, 2.57], ["Te", 0.08, -4.75, -1.06], ["Te", -4.08, 2.45, -1.06], ["Te", 2.18, -3.56, 2.54], ["Te", -2.0, 3.66, 2.55], ["Ge", 4.2, -2.38, 1.01]]}}}, "notes": {"on all the methods": ["Charges from +3 to −5 were calculated, in a supercell of 50 atoms whose images lie 10.8 Å apart. There, at one mean-value k-point, away from Γ, VASP relaxed 161 defect structures with PBEsol, and then, with r²SCAN+rVV10, the best at each charge that the defect held. A relaxation stops, often at its first step in the second functional, once it is predicted to gain under 4 meV more in the first or 8 meV in the second (16 after its first step), and that gain is counted. One that runs out of steps may have up to 50 meV left. The size correction (after Kumagai and Oba) uses a static permittivity of 39 to 106 by axis. Of the structures in PBEsol, 96 began from random places, at charges of +2, +1, 0, −1, −2, −3, −4 and −5, and three of these came to no usable end. Where PBEsol left other forms near the best there, the lowest few were relaxed in r²SCAN+rVV10 too. Last, four in PBEsol began from the best structure of a nearby charge. That stage, with its finds carried to nearby charges, lowered the first supercell's own state by 0.08 eV at 0 and 0.06 eV at −1. Since the first supercell's size can decide between close structures, eleven more of them, at charges of 0, −1, −2 and −3, were relaxed in r²SCAN+rVV10 in a larger one too. For the charge −3 such a structure lies 0.22 eV (31% of HSE06's gap) below the earlier choice there, and 0.07 eV below it in the first supercell. It takes that one's place in both cells. A structure that was replaced didn't go on to the hybrids, in which it could be the lower.", "Only its likeliest places and some random ones were calculated, so a lower one may have been missed.", "A guest that takes a host atom's site, and leaves that atom between the others, can count as this defect too, but the search often misses such forms. The values aren't compared with those of the two as separate defects, which may cost less.", "Only the nearest neighbours are listed, so longer bonds may be left out.", "Every value leaves out spin–orbit coupling, which in r²SCAN+rVV10 narrows the host's gap by 0.10 eV (20%).", "The host was relaxed with its symmetry kept. On a coarser k-mesh that both codes took, VASP's gap with the supercell's PAW files differs from our DFT code's in HSE06 by −0.020 eV (−2.7%), and in DD-RSH-CAM by +0.030 eV (+5.5%).", "DD-RSH-CAM's share of exact exchange comes from the electronic permittivity in r²SCAN, and wasn't made self-consistent. Fitted to the screening in the random-phase approximation on r²SCAN's bands, its inverse range is 1.21 Å⁻¹.", "The search can still miss a lower structure. In 91 settled defects of a random sample, twelve further random starting structures at each charge that they held lowered the least energy at some Fermi level by over 0.1 eV in 11, in r²SCAN's first supercell. The median of those falls was 0.4 eV (17% of the gap), and the largest 1.9 eV. Counting unstable charges too, 27 of 424 states fell by over 0.1 eV. This record's values include no such further random structures.", "At a charge of 0 and −1, the stage with random starts replaced the search's earlier state, for a gain of under 0.5 eV. That earlier state may not have gone on to any larger supercell or hybrid, where it could be the lower. ", "To scale any error here, 0.1 eV is 14% of this crystal's gap in HSE06. The tests and other runs of ours that the methods' notes cite mostly used earlier builds of the programs."], "on r²SCAN+rVV10": ["Aligned by the mean electrostatic potential, HSE06's valence-band top lies 0.11 eV below r²SCAN+rVV10's, and its conduction-band bottom 0.09 eV above r²SCAN+rVV10's, whose gap is 0.52 eV with the supercell's settings. Unless it is said below, a deep level stays put while those edges move, so its depth changes by that edge's shift.", "With r²SCAN+rVV10, VASP also relaxed the states that are stable or nearly so in a larger supercell, of 100 atoms whose images lie 14.0 Å apart, and corrected them likewise. That changed their energies by +0.01 eV at +2, +0.07 eV at +1, +0.12 eV at 0, +0.26 eV at −1, +0.30 eV at −2, +0.23 eV at −3, +0.29 eV at −4 and +0.20 eV at −5. In that cell they and the perfect crystal were last relaxed with four k-points in place of one, which by itself changed their energies by up to 0.05 eV, except that a state with a trapped or a widely spread carrier kept one, and takes that change from a state without it. One k-point had distorted the perfect crystal there, by 0.06 Å (root mean square), which the four undid. The first supercell keeps such a distortion, of 0.04 Å in r²SCAN+rVV10, so its structures are less sure. The results include those changes, while the structures and the relaxation that follows a capture are the first cell's. Any other charge takes the change of the nearest one that was repeated, or of that one's earlier structure where the larger cell chose another. Counting from the valence-band top, and with the structures that the larger cell chose, the first cell alone gave (+2/+1) at 0.30 eV; (+1/0) at 0.69 eV.", "The level (+1/0) isn't given: a further electron may well be held like the one before it, but this method can't show how deeply. It isn't known whether the defect can turn negative.", "At a charge of +2, with five unpaired electrons and 90% of the atoms' spin on one Mn, it has 4 Te at 2.69 to 2.79 Å and 4 Ge at 2.77 to 2.89 Å. At a charge of +1, with four unpaired electrons and 88% of the atoms' spin on one Mn, it has 4 Te at 2.70 to 2.80 Å and 4 Ge at 2.71 to 2.81 Å.", "From its element at 0 K, whatever else that would form, it costs 1.23 eV less.", "At a charge of +1 the defect can capture a hole from the valence-band top, which frees 0.36 eV. The atoms then move, by 2.9 amu^½ Å in mass-weighted distance, and give 0.15 eV to phonons, so the emission peaks at 0.21 eV. Of that relaxation, 0.03 eV is the correction for the cell's size, mostly for the ions' polarisation beyond it. The motion and its forces are only those within the cell. By the forces that set off that motion, the phonons' mean energy is 14 meV, and so the Huang–Rhys factor is 11. That makes the band 0.11 eV wide at half its height in the cold, and 0.21 eV at 300 K. The two states' parabolas cross 0.07 eV up, which is the classical barrier to capture without light. Any error in HSE06's gap passes into these energies. Stiff modes rule the phonons' mean energy, so the Huang–Rhys factor is a lower bound. This isn't the light of a transition within Mn's own d or f shells, which wasn't calculated. In our tests of an earlier version of this method in GaN, emission peaks were 0.15 to 0.9 eV too low, or 4 to 26% of its gap.", "Where Mn has a partly filled d or f shell, its levels are less sure, since r²SCAN misplaces such a shell.", "These further numbers aren't settled. By r²SCAN+rVV10's own states, at +3, +2, +1, 0, −1, −2, −3, −4 and −5, (+1/0) lies 0.01 eV inside the conduction band.", "These numbers aren't settled, and are only for information. With the Fermi level at the valence-band top, the formation energy came out at 2.44 eV or less at a charge of 0 and 3.24 eV at −1. A bound isn't a run's energy, but that of the next charge with a weakly bound carrier added.", "With the Fermi level at the valence-band top, the formation energy is 4.07 eV at a charge of −2, 4.80 eV at −3, 5.52 eV at −4 and 6.17 eV at −5. By these runs those charges are never stable, and in a larger cell the defect may not keep them.", "The chemical potentials rest on energies at 0 K in r²SCAN+rVV10, by our DFT code, of the elements, the host and any competing phases, each relaxed within its symmetry and searched for lower magnetic states in small cells. Those phases were picked from lists of known and predicted crystals by earlier calculations and learned potentials' estimates, so one may have been missed. Unmeasured cells that seem to be only the host with a little of the guest weren't counted.", "The potentials depend on a compound of which our lists have no measured structure. If it isn't really so stable, the defect would usually cost less."], "on HSE06": ["Our DFT code then relaxed the perfect cell and 13 of the defect's structures in HSE06, on the same lattice but without dispersion forces. The perfect cell's atoms moved by up to 0.01 Å, which gained 0.01 eV, and the defect's structures were given the same moves beforehand. The valence-band top and the gap of 0.72 eV are HSE06's by our DFT code for the crystal's own cell, whose atoms were relaxed likewise, but on a k-mesh and with its symmetry kept. That hardly changed the gap.", "At each structure's end our DFT code searched for a lower electronic state, with the net spin free. The atoms were held in that search, so it can miss a state that is lower only once they have moved. For the states that count it found none more than 0.03 eV lower.", "With r²SCAN+rVV10, VASP also relaxed the states that are stable or nearly so in a larger supercell, of 100 atoms whose images lie 14.0 Å apart, and corrected them likewise. That changed their energies by +0.01 eV at +2, +0.07 eV at +1, +0.12 eV at 0, +0.26 eV at −1, +0.30 eV at −2, +0.23 eV at −3, +0.29 eV at −4 and +0.20 eV at −5. In that cell they and the perfect crystal were last relaxed with four k-points in place of one, which by itself changed their energies by up to 0.05 eV, except that a state with a trapped or a widely spread carrier kept one, and takes that change from a state without it. One k-point had distorted the perfect crystal there, by 0.06 Å (root mean square), which the four undid. The first supercell keeps such a distortion, of 0.04 Å in r²SCAN+rVV10, so its structures are less sure. HSE06 wasn't run in that cell, and its energies at those charges are given the same changes. Any other charge takes the change of the nearest one that was repeated, or of that one's earlier structure where the larger cell chose another.", "As the Fermi level rises through the gap, the defect's charge goes from +2 to +1, then 0. (+2/+1) lies 0.50 eV above the valence-band top and 0.22 eV below the conduction-band bottom. (+1/0) isn't settled: at a charge of 0, a further electron may well be held like the one before it, but this method can't show by how much. It isn't known whether the defect can turn negative.", "Counting from the valence-band top, the study from r²SCAN+rVV10's energies, in the same gap, has (+2/+1) at 0.36 eV; (+1/0) not settled.", "At a charge of +2, with five unpaired electrons and 86% of the atoms' spin on one Mn, it has 4 Te at 2.70 to 2.78 Å and 4 Ge at 2.80 to 2.91 Å. At a charge of +1, with four unpaired electrons and 86% of the atoms' spin on one Mn, it has 4 Te at 2.72 to 2.79 Å and 4 Ge at 2.74 to 2.90 Å.", "The defect's own relaxation in HSE06 gained 0.03 eV at +2, 0.06 eV at +1, 0.18 eV at 0, 0.14 eV at −1, 0.22 eV at −2, 0.36 eV at −3, 0.09 eV at −4 and 0.09 eV at −5.", "At a charge of +1 the defect can capture a hole from the valence-band top, which frees 0.50 eV. The atoms then move, by 3.4 amu^½ Å in mass-weighted distance, and give 0.13 eV to phonons, so the emission peaks at 0.36 eV. Of that relaxation, 0.02 eV is the correction for the cell's size, mostly for the ions' polarisation beyond it. The motion and its forces are only those within the cell. By the forces that set off that motion, the phonons' mean energy is 15 meV, and so the Huang–Rhys factor is 9.0. That makes the band 0.10 eV wide at half its height in the cold, and 0.20 eV at 300 K. The two states' parabolas cross 0.25 eV up, which is the classical barrier to capture without light. Any error in HSE06's gap passes into these energies. Stiff modes rule the phonons' mean energy, so the Huang–Rhys factor is a lower bound. This isn't the light of a transition within Mn's own d or f shells, which wasn't calculated. This hybrid's light, as it's calculated here, wasn't checked against measurement.", "Where Mn has a partly filled d or f shell, its levels are less sure, since its starting structures and spins come from semilocal functionals, and a hybrid too can misplace such a shell.", "These further numbers aren't settled. Another state at a charge of 0 isn't counted, since a carrier has a wide orbital, which in so small a cell gains too much by exchange with itself. If it is counted, then by HSE06's own states, at +2, +1, 0, −1, −2, −3, −4 and −5, (+1/0) lies 0.07 eV inside the conduction band. The energy of so spread an electron depends on the cell. At its one k-point, the perfect crystal's lowest empty level lies 0.38 eV above the conduction-band bottom, and the electron gains up to 0.10 eV by exchange with itself."], "on DD-RSH-CAM": ["Our DFT code then relaxed the perfect cell and 13 of the defect's structures in DD-RSH-CAM, on the same lattice but without dispersion forces. The perfect cell's atoms moved by up to 0.01 Å, which gained 0.01 eV, and the defect's structures were given the same moves beforehand. The valence-band top and the gap of 0.54 eV are DD-RSH-CAM's by our DFT code for the crystal's own cell, whose atoms were relaxed likewise, but on a k-mesh and with its symmetry kept. That narrowed the gap by 0.01 eV. DD-RSH-CAM's share of exact exchange falls from 100% at short range to 3% at long range, which is the inverse of the crystal's electronic permittivity, and is half way between at 0.4 Å.", "A carrier is widely spread in the hybrid. Such an electron's level is less sure, and for interstitial 3d metals in Si has come out too shallow.", "At each structure's end our DFT code searched for a lower electronic state, with the net spin free. The atoms were held in that search, so it can miss a state that is lower only once they have moved. At a charge of 0 the state that counts is that search's, with five unpaired electrons, and lies 0.09 eV below the state with three unpaired electrons from which the search began, which is part of its gain on relaxing. At a charge of −2 the state that counts is that search's, with five unpaired electrons, and lies 0.17 eV below the state with three unpaired electrons from which the search began, which is part of its gain on relaxing. At a charge of −4 the state that counts is that search's, with three unpaired electrons, and lies 0.26 eV below the state with one unpaired electron from which the search began, which is part of its gain on relaxing.", "With r²SCAN+rVV10, VASP also relaxed the states that are stable or nearly so in a larger supercell, of 100 atoms whose images lie 14.0 Å apart, and corrected them likewise. That changed their energies by +0.01 eV at +2, +0.07 eV at +1, +0.12 eV at 0, +0.26 eV at −1, +0.30 eV at −2, +0.23 eV at −3, +0.29 eV at −4 and +0.20 eV at −5. In that cell they and the perfect crystal were last relaxed with four k-points in place of one, which by itself changed their energies by up to 0.05 eV, except that a state with a trapped or a widely spread carrier kept one, and takes that change from a state without it. One k-point had distorted the perfect crystal there, by 0.06 Å (root mean square), which the four undid. The first supercell keeps such a distortion, of 0.04 Å in r²SCAN+rVV10, so its structures are less sure. DD-RSH-CAM wasn't run in that cell, and its energies at those charges are given the same changes. Any other charge takes the change of the nearest one that was repeated, or of that one's earlier structure where the larger cell chose another.", "As the Fermi level rises through the gap, the defect's charge goes from +2 to +1, then 0. (+2/+1) lies 0.40 eV above the valence-band top and 0.14 eV below the conduction-band bottom. (+1/0) isn't settled: at a charge of 0, a further electron may well be held like the one before it, but this method can't show by how much. It isn't known whether the defect can turn negative.", "Counting from the valence-band top, the study from r²SCAN+rVV10's energies, in HSE06's gap of 0.7 eV, has (+2/+1) at 0.36 eV; (+1/0) not settled. That puts (+2/+1) 0.36 eV below HSE06's conduction-band bottom.", "At a charge of +2, with five unpaired electrons and 90% of the atoms' spin on one Mn, it has 4 Te at 2.77 to 2.81 Å and 4 Ge at 2.85 to 2.95 Å. At a charge of +1, with four unpaired electrons and 86% of the atoms' spin on one Mn, it has 4 Te at 2.78 to 2.81 Å and 4 Ge at 2.86 to 2.92 Å.", "The defect's own relaxation in DD-RSH-CAM gained 0.08 eV at +2, 0.20 eV at +1, 0.51 eV at 0, 0.26 eV at −1, 1.25 eV at −2, 1.13 eV at −3, 1.44 eV at −4 and 1.24 eV at −5. At a charge of +1 a carrier has a wide orbital, which in so small a cell gains up to 0.05 eV too much by exchange with itself, so it may be bound that much less.", "Where Mn has a partly filled d or f shell, its levels are less sure, since its starting structures and spins come from semilocal functionals, and a hybrid too can misplace such a shell.", "These further numbers aren't settled. By DD-RSH-CAM's own states, at +2, +1, 0, −1, −2, −3, −4 and −5, (+1/0) lies 0.04 eV inside the conduction band. The energy of so spread an electron depends on the cell. At its one k-point, the perfect crystal's lowest empty level lies 0.37 eV above the conduction-band bottom, and the electron gains up to 0.05 eV by exchange with itself."]}, "run_times": ["HSE06 single point, with a search for lower states, in our DFT code, 2 runs (50 to 51 atoms): 210 to 296 s each on 8 vCPUs (AMD EPYC).", "HSE06 relaxation, with a search for lower states, in our DFT code, 15 runs (50 to 51 atoms): 145 to 2,759 s each on 8 vCPUs (AMD EPYC, Intel Xeon).", "HSE06 band edges of the host in our DFT code, 2 runs (2 atoms): 7 to 10 s each on 16 vCPUs (AMD EPYC).", "HSE06 relaxation of the host's own cell in our DFT code (2 atoms): 12 s on 8 vCPUs (AMD EPYC).", "DD-RSH-CAM single point, with a search for lower states, in our DFT code (50 atoms): 655 s on 8 vCPUs (Intel Xeon).", "DD-RSH-CAM relaxation, with a search for lower states, in our DFT code, 15 runs (50 to 51 atoms): 491 to 8,029 s each on 8 vCPUs (AMD EPYC, Intel Xeon).", "DD-RSH-CAM band edges of the host in our DFT code, 2 runs (2 atoms): 10 to 13 s each on 16 vCPUs (AMD EPYC).", "DD-RSH-CAM relaxation of the host's own cell in our DFT code (2 atoms): 9 s on 8 vCPUs (AMD EPYC).", "HSE06 single point of a reference in our DFT code (29 atoms): 716 s on 8 vCPUs (AMD EPYC).", "r²SCAN+rVV10 single point, with a search for lower states, in our DFT code, 3 runs (50 to 51 atoms): 117 to 200 s each on 8 vCPUs (AMD EPYC, Intel Xeon).", "r²SCAN+rVV10 single point of a reference in our DFT code (29 atoms): 79 s on 8 vCPUs (AMD EPYC)."]}